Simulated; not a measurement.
{"formula": "FePt", "space_group": "P4/mmm", "property": "relaxed structure and ground state", "method": {"name": "r²SCAN", "program": "dft", "spin_orbit_shift_from": {"band gap": "r²SCAN+SOC", "formation energy": "r²SCAN+SOC"}, "in_general": "The crystal is relaxed with density functional theory in a plane-wave PAW code, using r²SCAN, a meta-GGA functional, with spin. DFT starts from a learned potential's guess (PET-MAD or PET-OMat) where that lies near the starting structure, and from the starting structure too where the guess goes far. A few collinear magnetic orders are tried wherever a moment survives, and the relaxation keeps the starting symmetry unless such an order lowers it. All this is at 0 K, for perfectly ordered crystals, without zero-point energy, spin–orbit coupling, a Hubbard U or long-range dispersion forces.", "caveats": ["In our tests r²SCAN made most magnetic metals' net moments too large, a few by over half. A weak moment can be several times too large, and even a large one may not be real.", "r²SCAN puts the magnetic metals Cr, Fe and Co too low in energy beside many of their compounds, so one that has been made can seem unstable, most of all where that element is among its competing phases. In our tests, the formation energies of CoSb, Co₂P, Zr₂Co, HfCo₂, FeGe, FeSi and Cr₃Si lay about 0.1 to 0.2 eV per atom above measured ones, but those of Pt's alloys with Cr or Fe (CrPt₃, FePt, FePt₃ and Fe₃Pt) lay about as far below."]}, "notes": ["r²SCAN puts the magnetic metals Cr, Fe and Co too low in energy beside many of their compounds, so one that has been made can seem unstable, most of all where that element is among its competing phases. In our tests, the formation energies of CoSb, Co₂P, Zr₂Co, HfCo₂, FeGe, FeSi and Cr₃Si lay about 0.1 to 0.2 eV per atom above measured ones, but those of Pt's alloys with Cr or Fe (CrPt₃, FePt, FePt₃ and Fe₃Pt) lay about as far below.", "In our tests r²SCAN made most magnetic metals' net moments too large, a few by over half. A weak moment can be several times too large, and even a large one may not be real."], "structure": {"cell": {"a": 2.732, "c": 3.726}, "sites": [["Fe", "1a", 0, 0, 0], ["Pt", "1d", 0.5, 0.5, 0.5]], "relaxed_in": "r²SCAN", "starting_structure": "a measured one from the Crystallography Open Database", "before_relaxation": {"space_group": "P4/mmm", "cell": {"a": 2.722, "c": 3.7}, "sites": [["Fe", "1a", 0, 0, 0], ["Pt", "1d", 0.5, 0.5, 0.5]]}}, "values": {"volume_Å3_per_atom": 13.91, "density_g_per_cm3": 14.98, "formation_energy_eV_per_atom": -0.341, "cohesive_energy_eV_per_atom": 5.51, "band_gap_eV": 0.0, "formation_energy_with_spin_orbit_eV_per_atom": -0.327, "band_gap_with_spin_orbit_eV": 0.0, "magnetic_order": "ferromagnetic", "net_spin_moment_μB_per_formula_unit": 3.56, "largest_atomic_spin_moment_μB": 3.29}, "measured": ["Measured at an unlisted temperature: a = 2.722 Å and c = 3.700 Å (Yuasa et al., Journal of the Physical Society of Japan 63, 3129, 1994; COD 1540807). The relaxed volume is 1.4% larger."], "notes_on_the_results": {"notes": ["Relaxed FePt: space group P4/mmm, 2 atoms in the primitive cell, 13.91 Å³ per atom, 14.98 g/cm³", "Neighbours: Fe has 8 Pt at 2.68 Å and 4 Fe at 2.73 Å [cuboctahedron]. Pt has 8 Fe at 2.68 Å and 4 Pt at 2.73 Å [cuboctahedron].", "Formation energy: −0.341 eV per atom, from ferromagnetic bcc Fe (space group Im-3m) and fcc Pt (space group Fm-3m).", "Cohesive energy: 5.51 eV per atom, from free atoms. The elements' own are Fe 4.67, Pt 5.68. The calculated values leave out spin–orbit coupling.", "Magnetism: ferromagnetic, with a net moment of 3.56 μB per formula unit (μ₀M = 1.491 T). The moments within atomic spheres, whose radii are about 0.4 of each atom's shortest bond and so grow with it, are Fe 3.29, Pt 0.40 μB.", "This is the lowest state found from ten collinear starts. On the structure relaxed from parallel spins, rougher runs with fewer k-points give the states these energies in meV per Fe, by the share of Fe–Fe pairs that are opposed: parallel, 0; none at 2.73 Å, half at 3.73 Å and none at 3.86 Å, +25; none at 2.73 Å, all at 3.73 Å and none at 3.86 Å, +26; half at 2.73 Å, none at 3.73 Å and all at 3.86 Å, +56; all at 2.73 Å, all at 3.73 Å and none at 3.86 Å, +84. With each relaxed and with the full k-points, the best other state lies 24 meV per Fe higher. The list leaves out further states, from +168 up.", "Band gap (r²SCAN): none, so it is a metal. The density of states at the Fermi level, averaged over about 0.1 eV, is 0.62 per eV per atom. Its spin polarisation is 56%, in favour of the minority spin.", "In r²SCAN it is a metal with spin–orbit coupling and without it. The coupling raises the density of states at the Fermi level by 0.01 per eV per atom, to 0.63.", "Spin moments in μB with the coupling (and without it, on the same k-mesh), started from the ground state's own along c: Fe 3.28 (3.29), Pt 0.39 (0.40), net 3.54 (3.56) per formula unit. Orbital moments aren't counted.", "In r²SCAN the coupling raises the formation energy by 0.014 eV per atom, to −0.327."]}, "run_times": {"this_calculation": ["r²SCAN single point, 13 runs: from 3 s (2 atoms, 294 k-points, spin-polarised) to 48 s (8 atoms, 504 k-points, spin-polarised, light settings) on 4 vCPUs (Intel Xeon), summing to 3.7 min.", "r²SCAN single point (8 atoms, 484 k-points, spin-polarised, light settings): 3 s on one H100 GPU.", "r²SCAN relaxation, 4 runs (spin-polarised): from 43 s (2 atoms, 3,042 k-points, 5 steps) to 2.2 min (4 atoms, 640 k-points, 8 steps) on 4 vCPUs (Intel Xeon), summing to 5.0 min.", "r²SCAN relaxation, 3 runs (spin-polarised, 5 steps): from 25 s (2 atoms, 7,436 k-points) to 52 s (2 atoms, 7,776 k-points) on 16 vCPUs, summing to 1.9 min.", "r²SCAN single point with band energies (2 atoms, 7,776 k-points, bands at 603 k-points, spin-polarised): 26 s on 4 vCPUs (Intel Xeon).", "r²SCAN single point with density of states (2 atoms, 5,324 k-points, spin-polarised): 51 s on 4 vCPUs (Intel Xeon Platinum 8375C).", "r²SCAN+SOC single point with density of states (2 atoms, 5,324 k-points): 25 s on 16 vCPUs (Intel Xeon).", "Together these used 77 vCPU-minutes and 3 s of an H100."]}}